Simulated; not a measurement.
{"formula": "LiTl4I5", "space_group": "R-3m", "property": "band gap", "method": {"name": "HSE06, without phonons or spin–orbit coupling, but for the values that name the coupling", "program": "dft", "known_error": "In our tests on ten halides of Tl or Pb, HSE06 without spin–orbit coupling missed the measured gap by 0.3 eV on average, either way."}, "notes": ["The change that spin–orbit coupling makes to the gap is from HSE06 made self-consistent with it.", "In our tests on five halides of Tl or Pb, HSE06's gap with the coupling was 0.4 to 1.0 eV narrower than the measured one.", "Coordinates of k are in the reciprocal axes of the conventional cell."], "structure": {"cell": {"a": 4.669, "c": 61.528}, "sites": [["Li", "3a", 0, 0, 0], ["Tl", "6c", 0, 0, 0.2018], ["Tl", "6c", 0, 0, 0.3947], ["I", "3b", 0, 0, 0.5], ["I", "6c", 0, 0, 0.0965], ["I", "6c", 0, 0, 0.3077]], "relaxed_in": "r²SCAN+rVV10", "starting_structure": "a calculated one from the Alexandria database"}, "values": {"band_gap_eV": 2.2, "gap_type": "indirect", "valence_top_at": "Γ", "conduction_bottom_at": "zone-boundary point k = (0.5, 0, 0.5)", "least_direct_gap_eV": 2.74, "least_direct_gap_at": "Γ", "band_gap_with_spin_orbit_eV": 1.88, "least_direct_gap_with_spin_orbit_eV": 2.37}, "ground_state": {"method": "r²SCAN+rVV10", "program": "dft", "energy_above_hull_meV_per_atom": 34, "band_gap_eV": 1.88, "band_gap_with_spin_orbit_eV": 1.57, "magnetic_order": "none"}, "run_times": {"this_property": ["HSE06 single point with band energies, 2 runs (10 atoms): 12 s (16 k-points, bands at 1 k-point) and 36 s (25 k-points, bands at 3 k-points) on 16 vCPUs (Intel Xeon).", "HSE06+SOC single point with band energies (10 atoms, 16 k-points, bands at 1 k-point): 81 s on 32 vCPUs (Intel Xeon).", "Together these used 56 vCPU-minutes."]}}